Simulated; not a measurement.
{"formula": "ZnRh2O4", "space_group": "Fd-3m", "property": "point defect", "of": {"defect": "Zn on Rh's site"}, "method": {"name": "r²SCAN supercell at one k-point, searched from several starting structures in PBEsol, corrected for its size, and set against HSE06's band edges", "program": "VASP 6.6.1, with our DFT code for the band edges and the permittivity, and pydefect 0.10.1 for the correction"}, "notes": ["Charges from +1 to −1 were calculated, in a supercell of 84 atoms whose images lie 10.4 Å apart. There, at one mean-value k-point, away from Γ, VASP relaxed eight defect structures with PBEsol, and then, with r²SCAN, the best at each charge that the defect held. A relaxation stops, often at its first step in the second functional, once it is predicted to gain under 4 meV more in the first or 8 meV in the second, and that gain is counted. One that runs out of steps may have up to 50 meV left. The size correction (after Kumagai and Oba) uses a static permittivity of 11.0.", "Only the nearest neighbours are listed, so longer bonds may be left out. In such a compound of Rh, HSE06's gap may be too wide as well as too narrow, and the levels' depths err with it. The edges' error also passes into the formation energies of charged states, and of those with a shallow or localised carrier.", "The remaining notes are on the crystal's structure and ground state.", "The gap of an oxide of Zn, Cd, In or tetravalent Sn in r²SCAN is often half the real one."], "caution": "Some of these results are doubtful; see the notes after them.", "structure": {"origin_choice": 2, "cell": {"a": 8.521}, "sites": [["Zn", "8a", 0.125, 0.125, 0.125], ["Rh", "16d", 0.5, 0.5, 0.5], ["O", "32e", 0.2599, 0.2599, 0.2599]], "relaxed_in": "r²SCAN", "starting_structure": "a measured one from the Crystallography Open Database"}, "values": {"host_band_gap_eV": 2.9, "stable_charges": [0, -1], "further_charges_may_be_stable": true, "transition_levels": [{"charges": "0/-1", "above_valence_band_eV": null, "below_conduction_band_eV": null}], "formation_energy_with_fermi_level_at_valence_band_top_eV": {"0": null, "-1": 1.3}, "formation_energy_with_fermi_level_in_mid_gap_eV": -0.15, "growth_for_these_energies": {"favours_the_defect": "most", "chemical_potentials_from_elements_at_0_K_eV": {"Zn": -2.17, "Rh": -0.72}, "in_equilibrium_with": ["O₂ gas at 1000 K and 1 bar", "solid ZnO from the Materials Project"]}, "opposite_growth": {"chemical_potentials_from_elements_at_0_K_eV": {"Zn": -2.05, "Rh": 0.0}, "in_equilibrium_with": ["elemental Rh", "solid Rh₂O₃ from the Materials Project"], "adds_to_formation_energy_eV": 0.6}}, "ground_state": {"method": "r²SCAN", "program": "our DFT code", "energy_above_hull_meV_per_atom": 0, "magnetic_order": "none"}, "notes_on_the_results": {"notes": ["Aligned by the mean electrostatic potential, HSE06's valence-band top lies 1.01 eV below r²SCAN's, and its conduction-band bottom 0.55 eV above r²SCAN's, whose gap is 1.34 eV with the supercell's settings. Unless it is said below, a deep level stays put while those edges move, so its depth changes by that edge's shift.", "The level (0/−1) isn't settled: at a charge of 0, the search for a trapped hole found only one that has at most a quarter of its orbital on any one atom, and whose depth this method can't give. Such a carrier can still be a small polaron that one atom shares with its neighbours. By r²SCAN or r²SCAN+rVV10, with the self-interaction taken out, most that we examined had over two thirds of their orbital on seven atoms. It isn't known whether the defect can turn positive.", "At a charge of −1, it has 6 O at 2.10 Å, where Rh had 6 O at 2.05 Å.", "These further numbers aren't settled. A state at a charge of 0 isn't counted, since a carrier might trap itself more deeply. If it is counted, then by r²SCAN's own states, at +1, 0 and −1, (0/−1) lies 1.24 eV above the valence-band top. At a charge of 0 the search for a trapped hole found one that is bound by 0.57 eV, but only 17% of it lies on its leading atom. The distortion that traps the hole costs 0.14 eV, so that its light would peak at 2.20 eV.", "These numbers aren't settled, and are only for information. With the Fermi level at the valence-band top, the formation energy came out at 1.08 eV or less at a charge of 0. A bound isn't a run's energy, but that of the next charge with a weakly bound carrier added.", "With the Fermi level at the valence-band top, the formation energy is 1.27 eV at a charge of +1. By these runs that charge is never stable, and in a larger cell the defect may not keep it.", "O₂ is taken as no richer than at 1000 K and 1 bar, and all else is at 0 K. With the Fermi level less than 1.60 eV below the conduction-band bottom its energy is below zero, so it would form until it had pushed the Fermi level back."], "on_the_method": {"known_error": "This sort of defect wasn't checked systematically, but donors' levels deeper than 0.1 eV were 0.4 eV from measured ones on average, and anion vacancies' 0.6 eV; formation energies were 0.5 eV off for Schottky and Frenkel pairs, nearly all in halides, and a like calculation of neutral oxygen vacancies was 0.8 eV off."}}, "run_times": {"this_property": ["Our DFT code, r²SCAN single point (14 atoms, 4×4×4 k-mesh): 4 s on 4 vCPUs (AMD EPYC 9R14).", "Our DFT code, HSE06 single point with band energies (14 atoms, 5×5×5 k-mesh, bands at 3 k-points): 57 s on 16 vCPUs (AMD EPYC).", "Our DFT code, r²SCAN single point with band energies (14 atoms, 5×5×5 k-mesh, bands at 4 k-points): 7 s on 4 vCPUs (AMD EPYC).", "Our DFT code, r²SCAN DFPT Γ-point phonons, permittivity and Born charges with their ground state (14 atoms, 5×5×5 k-mesh, further k-points of its own for the field's response): 37 s on 16 vCPUs (AMD EPYC).", "pydefect, finite-size charge corrections, 15 runs: 2 to 4 s each on 4 vCPUs (AMD EPYC), summing to 42 s.", "Its runs, timed or not, include those on the perfect crystal, and any on an element, but not those behind its hull of competing phases."]}}